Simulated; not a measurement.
{"formula": "La6NiAg2", "space_group": "P2_1/c", "property": "plasma frequency and Fermi velocity", "method": {"name": "r²SCAN", "program": "The DFT code and BoltzTraP2 26.3.1", "known_error": "In our tests on 28 metals, its plasma frequencies missed the measured ones by 13% in the median and were mostly too high, most of all in the magnets Fe and FeSn, at 1.7 and 2.6 times the measured."}, "notes": ["BoltzTraP2 interpolated the bands from 5725 irreducible k-points. The sums over the Fermi surface are at 300 K, without spin–orbit coupling. The plasma frequency is Drude's, unscreened. All electrons are taken to have one mean free path λ, which isn't calculated. Correlations that make electrons heavier are left out.", "These are the figures of the magnetic order that is given, and can change much with that order."], "caution": "The crystal's structure or ground state is in some doubt; see the notes after the results.", "values": {"plasma_frequency_eV": 1.62, "rms_fermi_velocity_1e5_m_per_s": 1.68, "resistivity_times_mean_free_path_1e-16_ohm_m2": 34.3, "lowest_plasma_frequency_eV": 1.48, "highest_plasma_frequency_eV": 1.76, "resistivity_times_mean_free_path_along_best_axis_1e-16_ohm_m2": 30.3, "resistivity_times_mean_free_path_along_worst_axis_1e-16_ohm_m2": 40.4, "spin_polarisation_of_current_percent": -4}, "structure": {"cell": {"a": 6.921, "b": 7.677, "c": 12.415, "beta": 119.63}, "sites": [["La", "4e", 0.1213, 0.0221, 0.2549], ["La", "4e", 0.2249, 0.6744, 0.0521], ["La", "4e", 0.3686, 0.1894, 0.055], ["Ni", "2a", 0, 0, 0], ["Ag", "4e", 0.3288, 0.1054, 0.7656]], "relaxed_in": "r²SCAN", "starting_structure": "a calculated one from the Alexandria database"}, "ground_state": {"method": "r²SCAN", "program": "dft", "energy_above_hull_meV_per_atom": 56, "magnetic_order": "ferromagnetic", "kind_of_order_is_decided_in_this_method": false}, "notes_on_the_results": {"notes": ["The plasma frequency is 1.76 eV at 13° from the normal to the ab plane, 1.61 along b and 1.48 at 13° from a, with a root mean square of 1.62.", "The resistivity times λ is 30.3 × 10⁻¹⁶ Ω m² at 12° from the normal to the ab plane, 33.6 along b and 40.4 at 12° from a, with a harmonic mean of 34.3.", "The mean plasma frequency is 1.12 eV for the majority spin and 1.17 eV for the minority spin, which add in squares. In these sums the two spins have 0.54 and 0.59 states per eV and atom, with root-mean-square velocities of 1.68 and 1.68 × 10⁵ m/s. With one relaxation time, the current's spin polarisation is 4%, in favour of the minority spin.", "The remaining notes are on the crystal's structure and ground state.", "The magnetic order is undecided, since the lowest states are too close to rank with confidence. DFT often gives a metal weak moments that the real one lacks, so this one's may not be real."]}, "run_times": {"this_property": ["r²SCAN single point with band energies, 27 runs (18 atoms, 168 k-points, spin-polarised): from 3.4 min (bands at 418 k-points) to 9.6 min (bands at 320 k-points) on 16 vCPUs, summing to 3.0 h.", "BoltzTraP2, band interpolation and Boltzmann transport, 5 runs (18 atoms): from 5 s (30 bands, 44 irreducible k-points) to 28 s (31 bands, 2,088 irreducible k-points) on 4 vCPUs (AMD EPYC), summing to 54 s.", "BoltzTraP2, band interpolation and Boltzmann transport (18 atoms, 31 bands, 5,725 irreducible k-points): 84 s on 32 vCPUs (AMD EPYC).", "Together these used 49 vCPU-hours."]}}